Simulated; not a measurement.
{"formula": "Rb2MgMnH6", "space_group": "P-3m1", "property": "band gap", "method": {"name": "HSE06, without phonons or spin–orbit coupling", "program": "dft", "known_error": "In our tests on 44 magnetic insulators of 3d metals, HSE06 missed the measured gap, mostly an edge of absorption, by 0.7 eV on average, and was usually too wide."}, "notes": ["Whether the gap is direct is judged in the zone of the magnetic cell, which is twice as large as the crystal's primitive cell and folds its bands.", "Excitations within a partly filled d shell can absorb light far below this gap.", "The remaining notes are on the crystal's structure and ground state.", "r²SCAN can choose the wrong magnetic order, or give one to a crystal that really has none."], "caution": "The crystal's structure or ground state is in some doubt; see the notes after the results.", "structure": {"cell": {"a": 6.038, "c": 4.898}, "sites": [["Rb", "2d", "1/3", "2/3", 0.2873], ["Mg", "1a", 0, 0, 0], ["Mn", "1b", 0, 0, 0.5], ["H", "6i", 0.1311, 0.8689, 0.7061]], "relaxed_in": "r²SCAN", "starting_structure": "a calculated one, made by putting other elements into a structure from the Materials Project or the Crystallography Open Database and relaxing it with the learned potential PET-OMat"}, "values": {"band_gap_eV": 2.73, "gap_type": "direct", "least_direct_gap_eV": 2.73, "sizes_of_the_largest_moments_within_atomic_spheres_μB": {"Mn": 0.81}}, "ground_state": {"method": "r²SCAN", "program": "dft", "energy_above_hull_meV_per_atom": 8, "band_gap_eV": 1.06, "magnetic_order": "antiferromagnetic"}, "notes_on_the_results": {"notes": ["The remaining notes are on the crystal's structure and ground state.", "In its magnetic order, a distortion strains the crystal by up to 1.0% and shifts atoms by up to 0.02 Å, which is averaged out in the structure that is given."]}, "run_times": {"this_property": ["HSE06 single point with band energies (20 atoms, 30 k-points, bands at 4 k-points, spin-polarised): 40 s on 16 vCPUs (AMD EPYC)."]}}